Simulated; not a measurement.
{"formula": "Pr2Mn2O3Se2", "space_group": "I4/mmm", "property": "phonon spectrum", "method": {"name": "harmonic phonons by finite displacements in r²SCAN", "program": "Our DFT code for the forces and phonopy 4.13 for the interpolation, with our own scripts for the force constants and sums", "known_error": "In our tests of r²SCAN on magnetic insulators, mostly with a U, the highest optical frequency at Γ, without any longitudinal shift, was typically 1% from the measured one and at worst 35% (17 crystals), and the entropy, which lacks the spins' part, up to 22% too low (4)."}, "notes": ["The force constants are from frozen waves at 10 distinct wavevectors, on a superlattice that is at least 11 Å across.", "The LO–TO splitting is from Born charges and ε∞ found by perturbation theory in our DFT code with PBEsol+U, on the crystal as relaxed in PBEsol+U, with a U of 3.9 eV on Mn, so the longitudinal modes and the highest frequency are less sure than the rest.", "The optical frequencies at Γ are without the shift of the longitudinal modes.", "The sums over the modes are given whether or not the crystal survives to each temperature, and leave out anharmonicity, thermal expansion and the spins' part.", "The sums also lack the part of the 4f electrons that are held in the core.", "An instability between the calculated wavevectors could be missed, as could a weak one to a uniform strain.", "The Debye temperature is that of a Debye spectrum with the same mean frequency, and can lie far from the usual one, which rests on the sound waves.", "The dispersion's lines are in the reciprocal axes of the conventional cell, and run from Γ up to the wave that doubles the primitive cell. At ζ = 0 the longitudinal modes have their shift for that direction.", "Wavevectors q are in the reciprocal axes of the conventional cell.", "Our tests of these vibrations against measurement had no crystal with a partly filled 4f shell in the core.", "The remaining notes are on the crystal's structure and ground state.", "Pr is calculated as trivalent, with its 4f electrons held in the core, so their moment and levels are left out. Its PAW file is pslibrary's, regenerated with an added f projector that was set by agreement with VASP.", "Pr's filled 4f level can really lie above the anions' bands, and narrow the gap greatly.", "r²SCAN can choose the wrong magnetic order, or give one to a crystal that really has none."], "caution": "The crystal's structure or ground state is in some doubt; see the notes after the results.", "values": {"has_imaginary_modes": false, "highest_frequency_cm-1": 545, "optical_frequencies_at_gamma_cm-1": [56, 61, 61, 61, 103, 103, 110, 110, 126, 126, 157, 161, 177, 177, 194, 228, 342, 342, 350, 460, 460, 469, 469, 470], "highest_longitudinal_frequency_at_gamma_cm-1": 530, "frequencies_at_zone_boundary_cm-1": {"q = (1/2, 0, 1/2)": [32, 68, 80, 100, 100, 101, 106, 106, 107, 129, 131, 141, 142, 146, 162, 192, 194, 200, 276, 362, 362, 412, 412, 459, 472, 481, 488], "q = (0, 0, 1)": [36, 36, 45, 45, 56, 60, 60, 107, 107, 109, 109, 125, 125, 160, 174, 177, 177, 198, 268, 342, 342, 350, 459, 459, 469, 469, 538], "q = (1/2, 1/2, 0)": [54, 67, 67, 110, 113, 115, 121, 122, 123, 129, 129, 133, 146, 183, 203, 203, 205, 218, 317, 317, 322, 324, 324, 449, 449, 544, 545]}, "dispersion_cm-1": {"(ζ, 0, 0)": {"ζ = 0": [0, 0, 0, 56, 61, 61, 61, 103, 103, 110, 126, 126, 149, 157, 161, 177, 181, 194, 228, 341, 350, 400, 460, 469, 469, 470, 521], "ζ = 1/2": [31, 66, 88, 93, 99, 100, 106, 107, 109, 129, 131, 141, 142, 146, 162, 191, 195, 200, 276, 362, 362, 412, 412, 459, 473, 481, 488], "ζ = 1": [36, 36, 45, 45, 56, 60, 60, 107, 107, 109, 109, 125, 125, 160, 174, 177, 177, 198, 268, 342, 342, 350, 459, 459, 469, 469, 538]}, "(ζ, ζ, 0)": {"ζ = 0": [0, 0, 0, 56, 61, 61, 61, 103, 103, 110, 126, 126, 149, 157, 161, 177, 181, 194, 228, 341, 350, 400, 460, 469, 469, 470, 521], "ζ = 1/4": [39, 60, 72, 73, 88, 107, 109, 114, 119, 124, 126, 146, 152, 167, 179, 185, 193, 201, 244, 324, 344, 385, 407, 455, 472, 513, 516], "ζ = 1/2": [54, 67, 67, 110, 113, 115, 121, 122, 123, 129, 129, 133, 146, 183, 203, 203, 205, 218, 317, 317, 322, 324, 324, 449, 449, 544, 545]}, "(0, 0, ζ)": {"ζ = 0": [0, 0, 0, 56, 61, 61, 82, 103, 103, 110, 110, 126, 126, 161, 177, 177, 178, 194, 271, 341, 341, 350, 460, 460, 469, 469, 530], "ζ = 1/2": [21, 21, 33, 55, 55, 56, 77, 105, 105, 110, 110, 126, 126, 161, 177, 177, 177, 196, 268, 341, 341, 350, 460, 460, 469, 469, 538], "ζ = 1": [36, 36, 45, 45, 56, 60, 60, 107, 107, 109, 109, 125, 125, 160, 174, 177, 177, 198, 268, 342, 342, 350, 459, 459, 469, 469, 538]}}, "density_of_states": {"bin_width_cm-1": 40, "percent_of_modes": [2, 12, 20, 16, 14, 5, 2, 1, 8, 3, 3, 8, 5, 2]}, "mean_frequency_cm-1": 219, "mean_frequency_by_element_cm-1": {"Pr": 134, "Mn": 151, "O": 384, "Se": 124}, "debye_temperature_of_the_mean_frequency_K": 420, "widest_gap_cm-1": 0, "zero_point_energy_meV_per_atom": 40.7, "vibrational_free_energy_meV_per_atom": {"50 K": 40, "100 K": 36, "200 K": 19, "298 K": -9, "600 K": -134, "1000 K": -358}, "vibrational_entropy_J_per_K_mol_atoms": {"50 K": 3.7, "100 K": 10.9, "200 K": 22.6, "298 K": 31.0, "600 K": 47.3, "1000 K": 59.7}, "isochoric_heat_capacity_J_per_K_mol_atoms": {"50 K": 7.0, "100 K": 13.7, "200 K": 19.7, "298 K": 22.1, "600 K": 24.2, "1000 K": 24.6}, "isochoric_specific_heat_at_298_K_J_per_g_K": 0.333, "mean_on_site_force_constant_N_per_m": {"Pr": 188, "Mn": 100, "O": 152, "Se": 80}, "rms_displacement_along_one_axis_at_298_K_Å": {"Pr": 0.079, "Mn": 0.125, "O": 0.111, "Se": 0.098}, "rms_displacement_along_one_axis_at_0_K_Å": {"Pr": 0.034, "Mn": 0.054, "O": 0.06, "Se": 0.044}, "rms_displacement_by_axis_at_298_K_Å": {"Pr": {"c": 0.091, "perpendicular to c": 0.072}, "Mn": {"c": 0.173, "perpendicular to c": 0.093}, "O": {"c": 0.159, "perpendicular to c": 0.076}, "Se": {"c": 0.088, "perpendicular to c": 0.102}}}, "structure": {"cell": {"a": 4.085, "c": 19.135}, "sites": [["Pr", "4e", 0, 0, 0.1874], ["Mn", "4c", 0, 0.5, 0], ["O", "2a", 0, 0, 0], ["O", "4d", 0, 0.5, 0.25], ["Se", "4e", 0, 0, 0.4001]], "relaxed_in": "r²SCAN", "starting_structure": "a calculated one from the Materials Project"}, "ground_state": {"method": "r²SCAN", "program": "our DFT code", "energy_above_hull_meV_per_atom": 0, "magnetic_order_without_4f_moments": "antiferromagnetic"}, "notes_on_the_results": {"notes": ["The zone's boundary is listed only where a wave doubles the cell. The softest mode there has 34% of its kinetic energy on Mn, 30% on Se, 25% on O and 11% on Pr. O moves furthest.", "The spectrum has no gap wider than 6 cm⁻¹.", "The forces are those of its calculated antiferromagnetic order at 0 K.", "The remaining notes are on the crystal's structure and ground state.", "Without a U, the gap in r²SCAN of a compound with moments on an open d shell can be several times too narrow."]}, "run_times": {"this_property": ["Our DFT code, r²SCAN single point (9 atoms, 256 k-points, spin-polarised): 37 s on 4 vCPUs (Intel Xeon).", "Our DFT code, r²SCAN single point, 58 runs (spin-polarised): from 39 s (9 atoms, 256 k-points) to 4.6 min (36 atoms, 64 k-points) on 16 vCPUs, summing to 2.4 h.", "Our DFT code, PBEsol+U single point, 2 runs (9 atoms, spin-polarised): 5 s (64 k-points) and 22 s (243 k-points) on 4 vCPUs (AMD EPYC).", "Our DFT code, PBEsol+U relaxation (9 atoms, 64 k-points, spin-polarised, 6 steps): 39 s on 4 vCPUs (AMD EPYC).", "Our DFT code, PBEsol+U single point with band energies (9 atoms, 243 k-points, bands at 94 k-points, spin-polarised): 9 s on 16 vCPUs (AMD EPYC).", "Our DFT code, PBEsol+U single point with band energies, 2 runs (9 atoms, 243 k-points, spin-polarised): 28 s (bands at 34 k-points) and 29 s (bands at 30 k-points) on 4 vCPUs (AMD EPYC).", "Our DFT code, PBEsol+U DFPT permittivity and Born charges with their ground state (9 atoms, 100 k-points, 240-point k-mesh for the field's response in a reduced basis, 400-point k-mesh for the sum of the electric susceptibility, spin-polarised): 4.2 min on 16 vCPUs (AMD EPYC).", "phonopy, phonon spectrum and thermal properties from given force constants (9 atoms): 3 s on 4 vCPUs (Intel Xeon).", "phonopy, phonon density of states from given force constants (9 atoms): 2 s on 4 vCPUs (Intel Xeon).", "phonopy, phonon dispersion from given force constants (9 atoms): 2 s on 4 vCPUs (Intel Xeon).", "Together these used 39 vCPU-hours."]}}